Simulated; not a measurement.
{"series": "Loss of iPr from MH3(iPr) as a radical, in the gas", "what_changes": "the central atom, M", "about": "These values are gathered from the members' own records, and the series may have further members that aren't given here. A pair of members is compared in the methods that have both. The methods disagree on it if two put it in opposite orders, each by more than any stated margin, and it's otherwise too close to tell if one is within that margin. Signs are counted likewise. A percentage is null where the mean size is within the margin. Agreement between methods doesn't show that they're right.", "quantities": [{"quantity": "the reaction's enthalpy at 298 K, in kJ/mol", "methods_and_checks": ["Single points, in Gaussian bases, on PBE0-D3(BJ) structures, with shared vibrational and spin–orbit terms. CCSD(T) is in a triple-zeta basis, with MP2's correction to quadruple zeta. A member may never have been made. The check that follows covers only the members that are marked as within it. On 36 measured main-group bond enthalpies (nearly all to H, halogens or alkyls, and none of them to Ga or In), ωB97M-V is off by a mean of 10 kJ/mol (3.1%), and passes the marks that were set beforehand."], "members": [{"member": "SiH3(iPr)", "note": "It's within the check.", "ωB97M-V": 342.9, "PBE0-D3(BJ)": 321.0, "r²SCAN-D4": 302.9, "ωB97M(2)": 345.9, "CCSD(T)": 338.8}, {"member": "GeH3(iPr)", "note": "It's within the check.", "ωB97M-V": 295.0, "PBE0-D3(BJ)": 285.0, "r²SCAN-D4": 268.2, "ωB97M(2)": 306.0, "CCSD(T)": 304.2}, {"member": "SnH3(iPr)", "note": "It's within the check.", "ωB97M-V": 252.7, "PBE0-D3(BJ)": 241.8, "r²SCAN-D4": 223.9, "ωB97M(2)": 261.6, "CCSD(T)": 260.4}], "agreement": {"margin": 4.0, "all methods": {"on_each_member's_sign": {"agree": 3, "disagree": 0}, "on_each_pair's_order": {"agree": 3, "disagree": 0}}, "PBE0-D3(BJ) against ωB97M-V": {"on_each_member's_sign": {"agree": 3, "disagree": 0}, "on_each_pair's_order": {"agree": 3, "disagree": 0}, "mean_difference": -14.3, "mean_absolute_difference_as_percent_of_the_mean_size": 4.8, "mean_absolute_difference_in_changes_between_members_as_percent_of_their_mean_size": 13.2}, "r²SCAN-D4 against ωB97M-V": {"on_each_member's_sign": {"agree": 3, "disagree": 0}, "on_each_pair's_order": {"agree": 3, "disagree": 0}, "mean_difference": -31.9, "mean_absolute_difference_as_percent_of_the_mean_size": 10.7, "mean_absolute_difference_in_changes_between_members_as_percent_of_their_mean_size": 14.6}, "ωB97M(2) against ωB97M-V": {"on_each_member's_sign": {"agree": 3, "disagree": 0}, "on_each_pair's_order": {"agree": 3, "disagree": 0}, "mean_difference": 7.63, "mean_absolute_difference_as_percent_of_the_mean_size": 2.6, "mean_absolute_difference_in_changes_between_members_as_percent_of_their_mean_size": 8.9}, "CCSD(T) against ωB97M-V": {"on_each_member's_sign": {"agree": 3, "disagree": 0}, "on_each_pair's_order": {"agree": 3, "disagree": 0}, "mean_difference": 4.27, "mean_absolute_difference_as_percent_of_the_mean_size": 2.4, "mean_absolute_difference_in_changes_between_members_as_percent_of_their_mean_size": 14.7}}}, {"quantity": "the length of the bond that breaks, in Å", "methods_and_checks": ["Relaxed in PBE0-D3(BJ), in the DFT code. On 33 measured gas-phase bond lengths, PBE0-D3(BJ) is off by a mean of 0.009 Å (0.5%), and passes the marks that were set beforehand."], "members": [{"member": "SiH3(iPr)", "PBE0-D3(BJ)": 1.883}, {"member": "GeH3(iPr)", "PBE0-D3(BJ)": 1.962}, {"member": "SnH3(iPr)", "PBE0-D3(BJ)": 2.163}]}]}